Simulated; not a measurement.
{"formula": "RbY(TeO3)2", "space_group": "Pnma", "property": "the band gap in LAK, TASK, mTASK or HLE17, semilocal stand-ins for a hybrid", "method": {"name": "a meta-GGA made for gaps, starting from the crystal as relaxed in r²SCAN", "program": "VASP 6.6.1", "settings": {"functional": "TASK"}, "run_in": "TASK", "in_general": "Each meta-GGA is self-consistent on the ground state's structure and magnetic order, without spin–orbit coupling. Against measured gaps, our mean signed errors for s–p semiconductors and for insulators over 4.5 eV were: TASK +0.1 and −0.5 eV, mTASK +0.4 and +0.5, LAK −0.2 and −2.4, HLE17 −0.3 and −1.7, and r²SCAN −0.6 and −2.5. All were low for oxides with empty d shells, and TASK averaged −0.7 in oxides and fluorides. VASP gives the levels, and our own scripts find the band edges. Any check in GPAW calls Libxc through a wrapper of our own for LAK and HLE17, and makes some of its PAW files afresh."}, "structure": {"cell": {"a": 13.821, "b": 6.062, "c": 8.679}, "sites": [["Rb", "4c", 0.1338, 0.25, 0.0045], ["Y", "4c", 0.4073, 0.25, 0.7875], ["Te", "4c", 0.1954, 0.25, 0.506], ["Te", "4c", 0.4232, 0.25, 0.2165], ["O", "4c", 0.3273, 0.25, 0.5571], ["O", "4c", 0.4778, 0.25, 0.0203], ["O", "8d", 0.0081, 0.5143, 0.8003], ["O", "8d", 0.1985, 0.0131, 0.3691]], "relaxed_in": "r²SCAN", "starting_structure": "a measured one from the Crystallography Open Database"}, "values": {"band_gap_in_TASK_in_eV": 4.25, "excess_of_the_least_direct_gap_over_the_band_gap_in_TASK_in_eV": 0}, "notes_on_the_results": {"notes": ["Band gap in TASK, by VASP, on the structure that r²SCAN gave: 4.25 eV, direct, at Γ.", "Band gap in r²SCAN itself, by our DFT code in the ground state: 3.50 eV, direct, at Γ."]}, "run_times": {"this_calculation": ["VASP, TASK ground state and band-edge search (40 atoms, 12 k-points): 30 min on 16 vCPUs (Intel Xeon)."]}}